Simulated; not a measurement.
{"formula": "K2SrCdBi2", "space_group": "Pmc2_1", "property": "spin–orbit splittings at the band edges", "method": {"name": "r²SCAN with spin–orbit coupling", "program": "dft", "known_error": "In our tests on 11 semiconductors with no atom heavier than tellurium, r²SCAN's split-off energies were typically 5% under the measured ones (in Carrier and Wei, arXiv:cond-mat/0403409), while its gaps are usually too narrow, and its spin splittings have had only one test against measurement (Sakano et al., arXiv:1205.3005)."}, "notes": ["The bands, and so the gap, were made self-consistent with spin–orbit coupling, with no atom moved.", "The remaining notes are on the crystal's structure and ground state.", "Without spin–orbit coupling, the gap in r²SCAN+rVV10 of a compound of Pb, Bi or Po can be far wider than the real one, as it is in PbTe and Bi₂Te₃.", "With spin–orbit coupling a gap in r²SCAN+rVV10 is usually too narrow, so it needn't be nearer the real one than the gap without."], "values": {"r²SCAN_gap_without_the_coupling_eV": 0.17, "r²SCAN_gap_with_the_coupling_eV": 0.0}, "structure": {"cell": {"a": 5.033, "b": 10.001, "c": 8.319}, "sites": [["K", "2a", 0, 0.1631, 0], ["K", "2b", 0.5, 0.0756, 0.3155], ["Sr", "2a", 0, 0.4559, 0.347], ["Cd", "2b", 0.5, 0.3239, 0.6921], ["Bi", "2a", 0, 0.1821, 0.59], ["Bi", "2b", 0.5, 0.3882, 0.0629]], "relaxed_in": "r²SCAN+rVV10", "starting_structure": "a calculated one, made by putting other elements into a structure from the Materials Project or the Crystallography Open Database and relaxing it with the learned potential PET-OMat"}, "ground_state": {"method": "r²SCAN+rVV10", "program": "dft", "energy_above_hull_meV_per_atom": 0, "magnetic_order": "none"}, "notes_on_the_results": {"notes": ["With the coupling any gap is under 0.05 eV in this functional, so there are no band edges to tell of."]}, "run_times": {"this_property": ["r²SCAN single point, 2 runs (12 atoms): 18 s (24 k-points) and 56 s (96 k-points) on 4 vCPUs (Intel Xeon).", "r²SCAN single point with band energies (12 atoms, 48 k-points, bands at 87 k-points): 26 s on 16 vCPUs (Intel Xeon).", "r²SCAN single point with band energies, 2 runs (12 atoms, 48 k-points): 34 s (bands at 4 k-points) and 45 s (bands at 8 k-points) on 4 vCPUs (Intel Xeon).", "r²SCAN+SOC single point with band energies (12 atoms, 32 k-points, with a search for the band edges over many further k-points): 4.9 min on 16 vCPUs (Intel Xeon).", "Together these used 95 vCPU-minutes."]}}